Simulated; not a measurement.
{"formula": "CuScO2", "space_group": "R-3m", "property": "point defect", "of": {"defect": "O vacancy"}, "method": {"name": "HSE06 supercell at one k-point, with the atoms held where r²SCAN left them after a search in PBEsol, and corrected for its size", "program": "VASP 6.6.1, with our DFT code for the band gap and the permittivities, and pydefect 0.10.1 for the correction", "known_error": "Seven anion vacancies' levels were 0.5 eV from measured ones on average."}, "notes": ["Charges from +2 to −4 were calculated, in a supercell of 60 atoms whose images lie 9.6 Å apart. There, at one mean-value k-point, away from Γ, VASP relaxed 18 defect structures with PBEsol, and then, with r²SCAN, the best at each charge that the defect held. A relaxation stops, often at its first step in the second functional, once it is predicted to gain under 4 meV more in the first or 8 meV in the second, and that gain is counted. One that runs out of steps may have up to 50 meV left. The size correction (after Kumagai and Oba) uses a static permittivity of 8.0 to 14.8 by axis.", "The remaining notes are on the crystal's structure and ground state.", "r²SCAN binds monovalent Cu in oxides too weakly against divalent Cu and the metal, by about 0.1 eV for each Cu atom in our test against measurement. So it makes Cu₂O unstable against CuO and Cu, though the real one is stable.", "r²SCAN puts Cu's and Ag's filled d levels too high, so such a compound's gap is typically 0.8 to 1.5 eV too narrow, and can close."], "caution": "Some of these results are doubtful; see the notes after them.", "structure": {"cell": {"a": 3.216, "c": 17.031}, "sites": [["Cu", "3a", 0, 0, 0], ["Sc", "3b", 0, 0, 0.5], ["O", "6c", 0, 0, 0.107]], "relaxed_in": "r²SCAN", "starting_structure": "a measured one from the Crystallography Open Database"}, "values": {"host_band_gap_eV": 3.6, "stable_charges": null, "transition_levels": [{"charges": "+2/+1", "above_valence_band_eV": 0.64, "below_conduction_band_eV": 2.96}, {"charges": "+1/0", "above_valence_band_eV": 1.13, "below_conduction_band_eV": 2.47}]}, "ground_state": {"method": "r²SCAN", "program": "our DFT code", "energy_above_hull_meV_per_atom": 12, "magnetic_order": "none"}, "notes_on_the_results": {"notes": ["VASP then ran HSE06 on seven of the defect's structures and on the perfect cell, with the atoms held. Those are the states that were stable in r²SCAN or might become so, and the hybrid hasn't tested any other charge. The valence-band top is the perfect cell's highest level, moved by r²SCAN's step from its k-point to the true top, and the gap of 3.6 eV is HSE06's by our DFT code.", "The study in r²SCAN has these doubts. A charge more negative than −2 would be unusual for this defect, and isn't counted. Whether a charge more negative than −2 is stable isn't known, since that turns on an energy that this method can't give. The hybrid ran only on its structures, so a level beside a charge of −3 isn't settled here either.", "As the Fermi level rises through the gap, the defect's charge seems to go from +2 to +1, then 0, then −4. (+2/+1) lies 0.64 eV above the valence-band top and 2.96 eV below the conduction-band bottom. (+1/0) lies 1.13 eV above the valence-band top and 2.47 eV below the conduction-band bottom. (0/−4) isn't settled, and came out 3.29 eV above the valence-band top and 0.30 eV below the conduction-band bottom. It takes more than one electron at once (negative U), and there the charge −1 lies 0.28 eV higher, −2 lies 0.08 eV higher and −3 lies 0.04 eV higher.", "Counting from the valence-band top, the study from r²SCAN's energies, in the same gap, has (+2/+1) at 0.74 eV; (+1/0) at 1.18 eV; (0/−2) at 2.99 eV; (−2/−3) at 3.10 eV; (−3/−4) at 3.16 eV. Not all of that study's levels are settled.", "At a charge of +2, its nearest Cu (at first 1.82 Å away) moves about 0.4 Å outwards, and its 3 nearest Sc (at first 2.12 Å away) move about 0.25 Å outwards. At a charge of +1, with one unpaired electron and 38% of the atoms' spin on two Cu and one Sc, its nearest Cu (at first 1.82 Å away) moves about 0.1 Å inwards, and its 3 nearest Sc (at first 2.12 Å away) move about 0.1 Å outwards. At a charge of 0, its nearest Cu (at first 1.82 Å away) moves about 0.3 Å inwards, and its 3 nearest Sc (at first 2.12 Å away) move by under 0.05 Å on average. At a charge of −4, its nearest Cu (at first 1.82 Å away) moves about 0.35 Å inwards, and its 3 nearest Sc (at first 2.12 Å away) move by under 0.05 Å on average.", "At a charge of −4 the defect has more electrons than its kind usually holds. The extra electrons may be trapped on the host's atoms beside it, and no run shows whether they would be lower if trapped far away.", "HSE06 often makes so wide a gap too narrow, by a few tenths of an eV or, in the widest, by over 2 eV, so levels may lie further from one edge or both than is given, and one just inside the true gap may be missed."]}, "run_times": {"this_property": ["Our DFT code, r²SCAN single point (4 atoms, 196 k-points): 3 s on 4 vCPUs (AMD EPYC).", "Our DFT code, HSE06 single point with band energies, 2 runs (4 atoms, 196 k-points): 7 s (bands at 1 k-point) and 23 s (bands at 3 k-points) on 16 vCPUs (AMD EPYC).", "Our DFT code, r²SCAN single point with band energies (4 atoms, 432 k-points, bands at 4 k-points): 3 s on 4 vCPUs (AMD EPYC).", "Our DFT code, r²SCAN DFPT Γ-point phonons, permittivity and Born charges with their ground state (4 atoms, 338 k-points, further k-points of its own for the field's response): 13 s on 4 vCPUs (AMD EPYC).", "pydefect, finite-size charge corrections, 27 runs: 2 to 4 s each on 4 vCPUs, summing to 69 s.", "Its runs, timed or not, include those on the perfect crystal, and the semilocal search for the defect's structures."]}}